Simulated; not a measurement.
{"step": "NO* → N* + O*", "face": "Ru(0001)", "about": "Part of a network of reactions for the thermal atomic layer deposition of Ru on itself. The slab was cut from the crystal at rev-vdW-DF2's lattice (a = 2.711, c = 4.276 Å), and is 6.4 Å thick, with its lowest 50% of atoms held. In rev-vdW-DF2's tests of this slab with Cl, CO and an adatom, a finer k-mesh than the energies' moved an energy of adsorption by up to 0.01 eV (0.5%), a wider cell (where the site was the same) by 0.01 eV (0.6%), and more held layers by 0.07 eV (3.3%), where the percentages are of those energies' mean size.", "method": "Plane-wave PAW DFT in our DFT code. rev-vdW-DF2 made the structures and vibrations, from starts that learned potentials proposed, and r²SCAN+rVV10, optB88-vdW and RPBE are single points on those structures. optB88-vdW is close kin to rev-vdW-DF2, so their agreement shows little, and RPBE has no dispersion, so it binds large fragments too weakly. A star marks what is adsorbed. Each fragment is alone in its cell on a clean face, where a film that grows is crowded and rough. Energies are electronic, with no zero-point energy unless they say so. The slab is Ru64, with its lowest 32 atoms held, in a cell of 1.02 nm² by 22.5 Å, with a dipole correction. Its k-mesh is 2×2 shifted for structures and 3×3 shifted for energies, which are extrapolated from a Gaussian smearing of 0.2 eV. Each energy had a search for lower electronic states. rev-vdW-DF2's also tested for a magnet, and the other methods have spin only where it found one. Wavenumbers are with the slab held still, so by the reduced mass the stretch of a bond to one of its atoms is too low, by up to about half where that atom is much the lighter. Reactants and products are each at their lowest found, and apart, from runs that aren't among those timed here. Atoms count as bonded within 1.22 times the sum of their covalent radii plus 0.1 Å, and hollows of different stacking aren't told apart.", "search": "The learned potential PET-MAD began 18 scans and 40 guesses with the bonds half made, and refined the lowest, which it also tried at 24 other places. Another learned potential climbed from 32 copies of the lowest tops. DFT tried 3 of the lowest paths, and a lower one may exist. Moves between sites and conformers are taken to be faster than the step. One calculator jumped between all these structures, which is the likely cause of any warning on its trajectory's energy.", "known_errors": ["Against 15 barriers of small molecules on Ru, Rh, Ir and NiAl, derived from measurements (three are those of functionals that match molecular beams, one of them RPBE), the mean absolute error was 0.41 eV (46% of the mean size) in rev-vdW-DF2, 0.50 (55%) in r²SCAN+rVV10, 0.35 (39%) in optB88-vdW and 0.16 (18%) in RPBE. On average rev-vdW-DF2 put the 7 from the gas 0.56 eV (77%) too low, the 5 splittings on the surface 0.29 eV (31%) too low and the 3 recombinations 0.28 eV (22%) too high. In rev-vdW-DF2, 29 differences between them of over 0.2 eV (0.87 on average) were 58% off, and 86% had the right sign. So rev-vdW-DF2 missed our pass mark (0.2 eV and 25%, with differences under 50% off and 85% right in sign). RPBE met it. Trends between faces are barely tested. No measured case had a halogen, a precursor or a large ligand, or was on Mo or a silicide.", "A random 162 steps were searched again on PET-MAD alone, about three times as hard and from another seed. In rev-vdW-DF2 its top was over 0.1 eV lower (about 14% of a typical barrier) in 24, and that much higher in 11. Only 10 of the lower ones were converged saddles that lead to the products, and those were at most 0.5 eV lower.", "As a test of the program alone, VASP made r²SCAN+rVV10 single points on the same structures for 1099 steps of smaller fragments without spin. Its barriers differed from our DFT code's by a mean 0.004 eV (0.6% of their mean size), and by at most 0.03."], "outcome": "The top is a saddle that was converged on DFT's forces, with a negative curvature along its mode. DFT relaxations from its two sides gave the structures before and after it. Those could stop at 0.05 eV/Å, so either may be a shelf and no true minimum.", "top_above_the_reactants_eV": {"rev-vdW-DF2": 0.9, "r²SCAN+rVV10": 0.88, "optB88-vdW": 0.9, "RPBE": 1.1, "range": "0.22 eV, 23% of their mean size (0.02 eV without RPBE)"}, "reaction_energy_eV": {"rev-vdW-DF2": -2.35, "r²SCAN+rVV10": -2.66, "optB88-vdW": -2.36, "RPBE": -2.04, "range": "0.62 eV, 26% of their mean size (0.31 eV without RPBE)", "signs": "agree"}, "rates": {"about": "By transition-state theory, at kT/h over the highest in free energy of the top and the two sides, with no tunnelling, diffusion or count of equivalent paths. Where two fragments meet, a constant is per site, and is to be multiplied by both coverages. The adsorbate's atoms vibrate harmonically on a rigid slab, with imaginary modes and those under 50 cm⁻¹ raised to that, which understates the entropy of what is loosely bound.", "°C": [200, 300, 400], "forward": {"rev-vdW-DF2_zero_point_change_to_the_top_eV": -0.06, "rev-vdW-DF2_prefactor_over_the_top_at_300_°C_per_s": "4.8e+12", "log10_rate_constant_per_s": {"rev-vdW-DF2": [3.7, 5.3, 6.4], "r²SCAN+rVV10": [3.9, 5.5, 6.6], "optB88-vdW": [3.7, 5.3, 6.4], "RPBE": [1.6, 3.6, 4.9], "range": [2.3, 1.9, 1.7], "range_without_RPBE": [0.2, 0.2, 0.2]}}, "backward": {"rev-vdW-DF2_zero_point_change_to_the_top_eV": -0.06, "rev-vdW-DF2_prefactor_over_the_top_at_300_°C_per_s": "2.4e+13", "log10_rate_constant_per_s": {"rev-vdW-DF2": [-20.8, -14.8, -10.5], "r²SCAN+rVV10": [-23.8, -17.3, -12.6], "optB88-vdW": [-20.8, -14.8, -10.6], "RPBE": [-19.5, -13.7, -9.6], "range": [4.3, 3.6, 3.0], "range_without_RPBE": [3.0, 2.5, 2.1]}}}, "in_rev-vdW-DF2": {"apart": {"NO*": "N to 3 Ru", "N*": "N to 3 Ru", "O*": "O to 3 Ru"}, "along_the_path": {"before": {"eV_against_the_top_on_the_structures_mesh": -0.77, "parting_N1–O2_Å": 1.28, "bonded": "N to 3 Ru; O to 1 Ru"}, "top": {"eV_against_the_top_on_the_structures_mesh": 0.0, "parting_N1–O2_Å": 1.62, "bonded": "N to 3 Ru; O to 2 Ru"}, "after": {"eV_against_the_top_on_the_structures_mesh": -2.9, "parting_N1–O2_Å": 2.94, "bonded": "N to 3 Ru; O to 3 Ru"}}, "at_the_top": {"bonds_to_the_slab_Å": {"N1–Ru(s)": [1.92, 2.0, 2.14], "O2–Ru(s)": [2.05, 2.24]}, "own_bonds_Å": {"N1–O2": 1.62}, "bader_charge_e": -1.14, "bader_charges_e": {"N1": -0.56, "O2": -0.58}, "work_function_eV": {"clean": 5.3, "with_it": 5.48}, "d_band_centre_of_the_bonded_atoms_when_clean_eV": -1.46, "largest_move_of_a_slab_atom_Å": 0.15, "wavenumbers_cm-1": "527i 155 232 392 494 547", "structure_Å": "N1 0.00 0.00 1.19; O2 -1.53 0.11 1.71; Ru(s) 1.55 -0.99 0.08; Ru(s) 0.19 1.51 0.02; Ru(s) -1.27 -1.03 0.03; Ru(s) -2.50 1.32 0.09"}}, "run_times": ["a search for a fragment's poses with the learned potential PET-MAD (66 atoms): 95 s on 16 vCPUs (AMD EPYC).", "a search for a step's saddles with the learned potential PET-MAD (66 atoms): 614 s on 16 vCPUs (AMD EPYC).", "rev-vdW-DF2 search for a saddle and its ends in our DFT code, with the learned potential PET-MAD choosing the steps (66 atoms): 503 s on 16 vCPUs (AMD EPYC).", "rev-vdW-DF2 relaxation of a slab in our DFT code (64 atoms): 29 s on 16 vCPUs (AMD EPYC).", "rev-vdW-DF2 single point on a slab in our DFT code, with a search for lower electronic states, 3 runs (64 to 66 atoms): 16 to 310 s each on 16 vCPUs (AMD EPYC).", "r²SCAN+rVV10 single point on a slab in our DFT code, with a search for lower electronic states, 2 runs (64 to 66 atoms): 103 to 130 s each on 16 vCPUs (AMD EPYC).", "optB88-vdW single point on a slab in our DFT code, with a search for lower electronic states, 2 runs (64 to 66 atoms): 32 to 36 s each on 16 vCPUs (AMD EPYC).", "RPBE single point on a slab in our DFT code, with a search for lower electronic states, 2 runs (64 to 66 atoms): 24 to 27 s each on 16 vCPUs (AMD EPYC).", "searches for saddles and their ends with a learned potential, and not DFT (66 atoms): 9 s on one shared H100.", "rev-vdW-DF2 force constants of an adsorbate by finite differences in our DFT code (66 atoms): 139 s on 16 vCPUs (AMD EPYC)."]}